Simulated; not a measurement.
{"material": "amorphous SiO₂/largely crystalline HfO₂ with an oxide layer of 50% Mg and 50% Th", "family": "dipole layers between amorphous silica and largely crystalline hafnia", "design": {"dopant": "Th", "codopant": "Mg", "share": 50}, "added_cations_1e14_per_cm2": {"Mg": 3.63, "Th": 3.63}, "method": "Learned potentials made this structure. NEP89 quenched the two films, and PET-MAD relaxed them, and then, with every mass set to 25 u, melted the middle of the stack at 5000 K, held it at 3200 K for 4.5 ps, cooled it to 1400 K in 9 ps and then to 100 K, and relaxed it. r²SCAN at 500 eV (PAW, Γ point, dipole correction) then relaxed it for up to 12 steps, towards 0.12 eV/Å. Atoms tagged 0 stayed where the potentials put them, and those tagged 2 moved as one body. The undoped stacks' and crystalline oxides' values were calculated beforehand in the DFT code, with the same PAW files. A threshold shift is the vacuum step of a blank, which is the same stack with a layer of HfO₂, less this stack's.", "check_against_measurements": "This method missed its check: for six elements, differences between mean shifts were 0.32 V off, where 0.25 was allowed and predicting no change gives 0.44. That supports a large change's direction, and not its size. The other quantities are unchecked. No measured shift was compared for Th.", "limits": "There is no silicon channel, gate metal or fixed charge, and the layer was put at the interface by hand. The potentials have no explicit long-range electrostatics. PET-MAD's energies favour large dipoles more than r²SCAN's do, so it probably exaggerates differences between layers. The slab's free faces can set its gap. The melt's height is fixed by an assumed volume for each oxide, which the added thickness mostly repeats.", "note": "This is one small glass. Its step scatters from glass to glass by 0.6 to 1.2 V, depending on the layer, so only the mean of many is a prediction. A state's shares are as the DFT code divides it among the atoms, and another division would give other shares.", "zero_of_the_shifts": "The blank only adds HfO₂ to HfO₂, which should shift nothing, yet its vacuum step lies 0.26 ± 0.05 V from that of the stack with no layer, for an unknown cause. So the zero of these shifts is unsure by about that much, and those from the blank were mostly more negative than the measured ones.", "threshold_shift_of_all_cells_V": {"mean": -0.279, "standard_error": 0.066, "cells": 128, "mean_from_the_stack_with_no_layer": -0.014}, "r2SCAN": {"vacuum_step_hafnia_less_silica_eV": -1.866, "slab_gap_eV": 3.904, "highest_filled_state_shares": {"Si": 0.01, "O": 0.92, "Hf": 0.02, "Mg": 0.01, "Th": 0.04}, "lowest_empty_state_shares": {"Si": 0.0, "O": 0.39, "Hf": 0.61, "Mg": 0.0, "Th": 0.0}, "threshold_shift_V": 0.625, "largest_force_left_eV_per_angstrom": 0.085, "dopants": {"Mg": {"effective_coordination_number": 4.06, "oxygen_bond_angstrom": 2.009, "share_of_its_oxygens_on_Si": 0.71, "share_of_its_oxygens_on_Hf": 0.29}, "Th": {"effective_coordination_number": 5.32, "oxygen_bond_angstrom": 2.312, "share_of_its_oxygens_on_Si": 0.62, "share_of_its_oxygens_on_Hf": 0.43}}, "Si_O_Si_bridges": 38, "oxygens_on_one_Si": 20, "O_O_bonds": 0}, "structure_from_the_learned_potentials": {"cell_angstrom": [10.5, 10.5, 29.0], "elements": "Si Si O O O O Si Si O Si Si Si O O Si O O O O O Si Si Si O Si Si O O Si Si O Si O O O O O Si Si O O O O O O O O O O O Si O Si O O O Si O O O Si O O O O O O O O Si Si O O O O O Hf Hf Hf O O O Hf O O O O O Hf O Hf O Hf O O O O Hf O O Hf O Hf Hf Hf O O Hf Hf O Hf O O O O O Hf O O O O O Hf Hf Hf O Hf O Hf O O O O O O Hf O O O O O Hf O Hf O Mg Th Mg O O Th O O O Mg O O Th O O Mg O O Th", "tags": "11101110100010000010101010011111000100001110011001001010010111100110010111211111121212222121212112221222111211222212111221212112221111222222112111111111111111111111", "positions_angstrom": [[1.381, 0.476, 12.154], [7.972, 1.162, 9.183], [2.121, 5.865, 9.696], [2.651, 1.291, 7.255], [4.854, 7.013, 15.115], [9.263, 9.235, 11.832], [4.828, 0.07, 13.78], [8.625, 1.405, 6.146], [9.76, 6.778, 11.698], [2.862, 2.906, 7.186], [1.826, 6.92, 8.539], [10.411, 3.842, 6.096], [5.993, 7.271, 17.888], [6.499, 3.457, 7.419], [7.624, 4.631, 7.463], [4.256, 3.054, 6.264], [7.015, 5.874, 6.639], [8.949, 10.359, 5.723], [7.316, 7.544, 12.616], [7.37, 8.236, 5.598], [9.052, 0.358, 11.795], [3.783, 0.12, 7.293], [2.374, 4.262, 9.942], [3.461, 9.398, 6.262], [8.482, 7.798, 11.546], [7.291, 8.768, 8.804], [8.755, 1.414, 7.789], [7.795, 9.271, 16.457], [8.648, 0.076, 16.764], [7.382, 3.954, 10.302], [7.856, 0.872, 12.697], [3.851, 7.886, 12.343], [2.096, 7.242, 5.392], [6.136, 8.044, 7.914], [7.091, 1.838, 5.66], [3.467, 4.182, 11.204], [9.135, 4.276, 7.009], [0.604, 6.722, 5.88], [6.324, 7.329, 6.45], [3.176, 3.6, 8.644], [3.458, 8.55, 10.941], [2.225, 1.584, 12.956], [7.129, 2.43, 9.73], [7.843, 4.937, 9.027], [9.776, 2.42, 5.514], [7.688, 7.945, 10.124], [1.564, 8.41, 9.179], [1.421, 3.504, 6.679], [3.222, 7.095, 7.715], [1.314, 9.718, 13.216], [3.409, 7.758, 6.237], [8.639, 8.682, 7.845], [4.801, 4.976, 11.868], [4.869, 7.239, 5.728], [5.087, 1.344, 12.838], [10.0, 7.893, 5.615], [8.78, 8.806, 6.196], [1.901, 0.109, 10.66], [7.026, 10.352, 9.052], [8.457, 3.95, 11.467], [0.532, 2.906, 17.163], [4.708, 6.57, 11.964], [0.978, 3.735, 10.446], [5.224, 0.85, 7.068], [3.758, 9.966, 8.754], [0.785, 7.198, 15.096], [4.718, 9.069, 13.113], [0.204, 5.249, 5.259], [0.657, 6.54, 7.497], [2.668, 9.413, 9.846], [5.748, 2.313, 6.547], [9.094, 0.78, 10.246], [3.902, 5.913, 19.89], [6.084, 2.459, 19.986], [8.009, 2.447, 23.735], [8.28, 6.553, 16.282], [7.671, 6.347, 18.164], [5.324, 4.392, 19.587], [4.974, 7.684, 19.584], [3.464, 7.628, 18.076], [6.106, 10.435, 14.792], [2.759, 5.952, 23.729], [10.367, 7.472, 19.575], [10.451, 2.45, 23.678], [8.163, 1.525, 16.173], [8.011, 5.946, 23.73], [2.752, 9.451, 23.733], [10.404, 7.702, 21.722], [9.155, 7.699, 23.308], [9.152, 5.742, 19.53], [6.568, 9.447, 22.208], [1.047, 2.468, 20.156], [9.156, 0.696, 23.31], [9.522, 3.346, 17.663], [7.682, 4.194, 21.919], [2.643, 7.416, 13.305], [8.921, 7.999, 18.394], [3.903, 0.698, 23.308], [5.155, 0.697, 21.724], [7.684, 0.694, 21.922], [2.587, 5.712, 18.311], [5.155, 7.696, 21.721], [3.903, 7.7, 23.305], [3.905, 4.199, 23.31], [2.778, 7.414, 15.36], [6.272, 9.405, 20.04], [3.729, 9.355, 19.913], [1.319, 5.952, 22.202], [10.365, 0.939, 19.596], [3.713, 0.395, 17.96], [6.569, 5.946, 22.207], [7.683, 7.698, 21.92], [5.155, 4.197, 21.725], [10.406, 0.698, 21.722], [0.83, 9.52, 19.768], [10.452, 5.951, 23.675], [10.31, 4.108, 19.624], [10.147, 10.047, 16.294], [4.088, 4.237, 18.045], [2.433, 7.702, 21.914], [2.434, 0.701, 21.917], [2.284, 9.201, 16.264], [6.568, 2.444, 22.208], [2.459, 9.335, 18.308], [1.316, 9.451, 22.203], [8.932, 2.496, 19.913], [5.12, 0.452, 19.548], [10.447, 9.451, 23.678], [1.32, 2.45, 22.205], [2.758, 2.451, 23.734], [6.225, 0.993, 17.95], [6.826, 4.304, 18.048], [6.458, 6.032, 20.083], [5.284, 2.567, 15.612], [5.194, 9.447, 23.676], [9.156, 4.195, 23.306], [5.2, 2.447, 23.682], [5.201, 5.951, 23.681], [8.004, 9.447, 23.741], [2.434, 4.2, 21.919], [1.162, 5.831, 20.031], [7.671, 2.374, 18.267], [10.406, 4.196, 21.72], [9.806, 7.914, 16.252], [10.392, 1.084, 12.34], [10.072, 4.876, 11.131], [6.911, 8.092, 14.68], [4.97, 0.819, 16.426], [1.245, 4.122, 18.035], [7.043, 4.382, 14.845], [5.139, 4.757, 15.846], [3.664, 0.372, 14.882], [0.87, 1.403, 17.802], [9.132, 8.313, 14.415], [3.71, 2.681, 12.628], [8.803, 0.473, 18.368], [2.866, 5.662, 16.271], [7.04, 2.358, 14.14], [0.954, 7.419, 17.908], [4.768, 4.225, 13.312], [0.252, 7.947, 13.248], [0.881, 2.739, 15.624], [5.978, 4.538, 10.878], [1.46, 0.601, 15.142]]}, "structure_after_r2SCAN": {"cell_angstrom": [10.5, 10.5, 29.0], "elements": "Si Si O O O O Si Si O Si Si Si O O Si O O O O O Si Si Si O Si Si O O Si Si O Si O O O O O Si Si O O O O O O O O O O O Si O Si O O O Si O O O Si O O O O O O O O Si Si O O O O O Hf Hf Hf O O O Hf O O O O O Hf O Hf O Hf O O O O Hf O O Hf O Hf Hf Hf O O Hf Hf O Hf O O O O O Hf O O O O O Hf Hf Hf O Hf O Hf O O O O O O Hf O O O O O Hf O Hf O Mg Th Mg O O Th O O O Mg O O Th O O Mg O O Th", "tags": "11101110100010000010101010011111000100001110011001001010010111100110010111211111121212222121212112221222111211222212111221212112221111222222112111111111111111111111", "positions_angstrom": [[1.542, 0.444, 12.139], [8.03, 1.113, 9.187], [2.103, 5.842, 9.683], [2.651, 1.291, 7.255], [5.187, 6.905, 15.011], [9.522, 9.136, 11.741], [5.204, 0.006, 13.688], [8.625, 1.405, 6.146], [9.935, 6.702, 11.561], [2.862, 2.906, 7.186], [1.826, 6.92, 8.539], [10.411, 3.842, 6.096], [6.484, 7.022, 17.788], [6.499, 3.457, 7.419], [7.624, 4.631, 7.463], [4.256, 3.054, 6.264], [7.015, 5.874, 6.639], [8.949, 10.359, 5.723], [7.561, 7.454, 12.581], [7.37, 8.236, 5.598], [9.259, 0.244, 11.693], [3.783, 0.12, 7.293], [2.413, 4.251, 9.951], [3.461, 9.398, 6.262], [8.671, 7.739, 11.46], [7.291, 8.768, 8.804], [8.755, 1.414, 7.789], [8.176, 9.119, 16.433], [9.089, -0.106, 16.682], [7.46, 3.91, 10.296], [8.024, 0.67, 12.578], [4.1, 7.884, 12.24], [2.096, 7.242, 5.392], [6.136, 8.044, 7.914], [7.091, 1.838, 5.66], [3.537, 4.197, 11.183], [9.135, 4.276, 7.009], [0.604, 6.722, 5.88], [6.324, 7.329, 6.45], [3.176, 3.6, 8.644], [3.538, 8.504, 10.879], [2.458, 1.498, 12.927], [7.223, 2.389, 9.744], [7.843, 4.937, 9.027], [9.776, 2.42, 5.514], [7.761, 7.957, 10.114], [1.567, 8.398, 9.192], [1.421, 3.504, 6.679], [3.222, 7.095, 7.715], [1.505, 9.664, 13.173], [3.409, 7.758, 6.237], [8.639, 8.682, 7.845], [4.878, 4.961, 11.835], [4.869, 7.239, 5.728], [5.409, 1.347, 12.821], [10.0, 7.893, 5.615], [8.78, 8.806, 6.196], [1.982, 0.09, 10.63], [7.026, 10.352, 9.052], [8.55, 3.881, 11.456], [1.044, 2.758, 17.065], [4.918, 6.558, 11.806], [1.055, 3.656, 10.476], [5.224, 0.85, 7.068], [3.758, 9.966, 8.754], [1.155, 6.998, 14.984], [5.013, 9.064, 12.932], [0.204, 5.249, 5.259], [0.657, 6.54, 7.497], [2.703, 9.377, 9.829], [5.748, 2.313, 6.547], [9.223, 0.676, 10.151], [4.443, 5.716, 19.828], [6.643, 2.254, 19.902], [8.575, 2.237, 23.639], [8.729, 6.33, 16.2], [8.182, 6.12, 18.082], [5.855, 4.193, 19.482], [5.503, 7.476, 19.49], [3.971, 7.44, 18.024], [6.476, 10.276, 14.691], [3.325, 5.742, 23.632], [10.893, 7.268, 19.456], [11.016, 2.24, 23.582], [8.655, 1.352, 16.063], [8.577, 5.736, 23.634], [3.318, 9.241, 23.636], [10.97, 7.493, 21.625], [9.721, 7.489, 23.211], [9.691, 5.537, 19.434], [7.134, 9.237, 22.111], [1.602, 2.254, 20.057], [9.722, 0.486, 23.214], [10.036, 3.182, 17.574], [8.248, 3.984, 21.822], [2.951, 7.404, 13.259], [9.426, 7.782, 18.297], [4.468, 0.488, 23.212], [5.721, 0.487, 21.627], [8.25, 0.485, 21.825], [3.098, 5.526, 18.25], [5.721, 7.486, 21.625], [4.469, 7.49, 23.208], [4.471, 3.989, 23.213], [3.135, 7.248, 15.293], [6.836, 9.198, 19.936], [4.283, 9.167, 19.844], [1.885, 5.742, 22.105], [10.893, 0.749, 19.492], [4.243, 0.213, 17.894], [7.135, 5.736, 22.11], [8.249, 7.488, 21.823], [5.721, 3.987, 21.628], [10.972, 0.488, 21.626], [1.366, 9.323, 19.657], [11.018, 5.741, 23.579], [10.844, 3.911, 19.543], [10.567, 9.832, 16.202], [4.601, 4.07, 17.954], [2.999, 7.492, 21.817], [3.0, 0.491, 21.82], [2.739, 9.028, 16.213], [7.134, 2.234, 22.112], [3.004, 9.158, 18.245], [1.882, 9.242, 22.106], [9.484, 2.298, 19.828], [5.685, 0.245, 19.454], [11.013, 9.242, 23.581], [1.885, 2.24, 22.108], [3.324, 2.241, 23.637], [6.742, 0.819, 17.844], [7.369, 4.097, 17.992], [7.0, 5.829, 19.995], [5.786, 2.44, 15.521], [5.76, 9.237, 23.579], [9.722, 3.986, 23.209], [5.766, 2.237, 23.585], [5.767, 5.741, 23.585], [8.57, 9.237, 23.644], [3.0, 3.99, 21.822], [1.703, 5.635, 19.953], [8.194, 2.191, 18.182], [10.971, 3.986, 21.623], [10.218, 7.703, 16.146], [10.548, 1.039, 12.275], [10.167, 4.808, 11.117], [7.265, 7.963, 14.658], [5.449, 0.692, 16.337], [1.768, 3.93, 17.969], [7.351, 4.34, 14.612], [5.476, 4.632, 15.683], [4.063, 0.295, 14.821], [1.354, 1.233, 17.679], [9.481, 8.149, 14.353], [3.941, 2.604, 12.594], [9.313, 0.298, 18.277], [3.277, 5.488, 16.2], [7.477, 2.269, 14.017], [1.461, 7.171, 17.805], [4.805, 4.26, 13.305], [0.54, 7.842, 13.14], [1.401, 2.622, 15.528], [6.052, 4.393, 10.918], [1.872, 0.427, 15.123]]}, "run_times": ["melt and quench of 2 cells with the learned potential PET-MAD, 64 runs (164 atoms): 2,047 to 6,307 s each on 4 vCPUs (AMD EPYC, Intel Xeon).", "r²SCAN relaxation, 128 runs (164 atoms): 174 to 1,179 s each on 16 vCPUs (AMD EPYC, Intel Xeon).", "HSE06 single point, 4 runs (164 atoms): 700 to 747 s each on 16 vCPUs (AMD EPYC)."]}